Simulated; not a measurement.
{"formula": "VMo2Rh3", "space_group": "Cmmm", "property": "orbital make-up of the electronic states", "method": {"name": "r²SCAN, with Löwdin's projections of the states", "program": "our DFT code", "known_error": "In our tests on 61 crystals, our DFT code and VASP agreed within 0.05 eV on a centre and 1 point on a share nine times in ten, but another choice of orbitals often changes a share by 10 to 60% of itself, and typically moves a centre by 0.1 eV, or by 0.3 for an early metal's d and 0.7 for a metal's p."}, "notes": ["Our DFT code projects the states on free atoms' orbitals, made orthogonal by Löwdin's method, and our own script averages over energy, so counts and shares are approximate.", "A shell's centre is the mean energy of the middle 80% of its filled states, over all its element's atoms, and its marks are the means around their 10% and 90% points. Its count includes its share of the bonds, so a formally empty shell has one too.", "Energies are from the Fermi level, and states are counted down to −12 eV, or −17 for V 3d and Mo 4d. A shell may have gaps between its marks, so its centre is a mean and needn't be a level. Weight in a distant band can pull a mark far out, and the centre too.", "Densities of states are of both spins, and are converged to about 5%, except beside narrow peaks and in dips. Those at the Fermi level are averaged over about 0.1 eV, so beside a steep edge they take in its tail.", "The rest of the states lies in shells that aren't named, such as most elements' outer s, or in no orbital, as between the atoms. Most metals' empty p shells aren't projected on, so their neighbours' counts and shares take in part of that weight."], "structure": {"cell": {"a": 3.845, "b": 11.534, "c": 7.651}, "sites": [["V", "4i", 0, 0.3355, 0], ["Mo", "2a", 0, 0, 0], ["Mo", "2d", 0, 0, 0.5], ["Mo", "4j", 0, 0.3334, 0.5], ["Rh", "4l", 0, 0.5, 0.2478], ["Rh", "8n", 0, 0.1674, 0.2437]], "relaxed_in": "r²SCAN", "starting_structure": "a calculated one from the Alexandria database"}, "values": {"filled_shells": {"V 3d": {"electrons_per_atom": 3.8, "centre_eV": -1.86, "lower_mark_eV": -4.5, "upper_mark_eV": -0.3}, "Mo 4d": {"electrons_per_atom": 5.2, "centre_eV": -2.78, "lower_mark_eV": -5.2, "upper_mark_eV": -0.6}, "Rh 4d": {"electrons_per_atom": 8.2, "centre_eV": -3.18, "lower_mark_eV": -5.1, "upper_mark_eV": -1.1}}, "states_at_the_fermi_level_per_eV_per_atom": 0.63, "mean_states_per_eV_per_atom_in_ranges_from_the_fermi_level": {"−1.5 to 0 eV": 1.1, "−0.3 to 0 eV": 0.81, "0 to 0.3 eV": 0.62, "0 to 1.5 eV": 0.95}, "shares_at_the_fermi_level_percent": {"Mo 4d": 35, "Rh 4d": 28, "V 3d": 26, "the rest": 11}, "states_at_the_fermi_level_per_eV_per_atom_of_its_element": {"V 3d": 0.98, "Mo 4d": 0.67, "Rh 4d": 0.35}}, "ground_state": {"method": "r²SCAN", "program": "our DFT code", "energy_above_hull_meV_per_atom": 29, "magnetic_order": "none"}, "notes_on_the_results": {"notes": ["Within 1.5 eV of the Fermi level the density of states, per eV and atom and averaged over about 0.1 eV, is highest (1.42) at +1.05 eV. Within 1.5 eV of the Fermi level it is lowest (0.52) at +0.40 eV."]}, "run_times": {"this_property": ["Our DFT code, r²SCAN single point with density of states (12 atoms, 500 k-points, 2,916-point k-mesh for the density of states): 55 s on 16 vCPUs (AMD EPYC)."]}}